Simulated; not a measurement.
{"formula": "C16H8Cl2Cu2N4O2", "space_group": "P-1", "property": "electric field gradients and quadrupole couplings", "method": {"name": "r²SCAN+rVV10", "program": "dft", "known_error": "In our tests on 74 crystals, 83 quadrupole couplings of various elements lay typically 10% from the measured ones, and within 25% four times in five, though small ones can be far off."}, "notes": ["The gradients are for atoms at rest. Vzz is the tensor's principal value of largest size. A coupling is the size of eQVzz/h, for the isotope's tabulated quadrupole moment Q (Stone, IAEA, INDC(NDS)-0833, 2021). A site's number counts its element's sites in the structure's order.", "Our tests had no ²H, and no ¹⁴N in a molecule. Where water or a CH₃, NH₃ or NH₄ group turns, a measured coupling is an average, and can be far smaller.", "The remaining notes are on the crystal's structure and ground state.", "r²SCAN binds monovalent Cu in halides too weakly against divalent Cu and the metal, by 0.3 to 0.5 eV for each Cu atom in our tests against measurement. So it makes the real CuCl, CuBr and CuI unstable, and halides with less Cu too stable.", "r²SCAN+rVV10 puts Cu's and Ag's filled d levels too high, so such a compound's gap is typically 0.6 to 1.1 eV too narrow, and can close."], "caution": "Some of these results are doubtful; see the notes after them.", "structure": {"cell": {"a": 3.638, "b": 9.026, "c": 10.893, "alpha": 77.35, "beta": 90.7, "gamma": 87.39}, "sites": [["Cu", "2i", 0.1448, 0.0665, 0.3527], ["C", "2i", 0.0159, 0.4991, 0.2262], ["C", "2i", 0.0565, 0.3025, 0.6566], ["C", "2i", 0.1021, 0.45, 0.6669], ["C", "2i", 0.1145, 0.7946, 0.2459], ["C", "2i", 0.178, 0.5959, 0.1301], ["C", "2i", 0.3443, 0.984, 0.1179], ["C", "2i", 0.3757, 0.8614, 0.0589], ["C", "2i", 0.4586, 0.1372, 0.0603], ["O", "2i", 0.4056, 0.2485, 0.108], ["N", "2i", 0.1894, 0.9435, 0.2319], ["N", "2i", 0.2271, 0.7414, 0.1413], ["H", "2i", 0.0222, 0.6166, 0.7818], ["H", "2i", 0.1506, 0.2589, 0.5768], ["H", "2i", 0.2356, 0.5286, 0.5934], ["H", "2i", 0.2743, 0.5674, 0.0444], ["Cl", "2i", 0.3544, 0.8259, 0.5786]], "relaxed_in": "r²SCAN+rVV10", "starting_structure": "a measured one from the Crystallography Open Database"}, "values": {"sites": {"Cu": {"Vzz_1e21_V_per_m2": 6.47, "asymmetry": 0.85, "Vzz_axis": "at 90° to its shortest bond (to N)", "isotope": "63Cu", "quadrupole_coupling_size_MHz": 34.4, "highest_NQR_line_MHz": 19.2}, "C1": {"Vzz_1e21_V_per_m2": 3.19, "asymmetry": 0.28}, "C2": {"Vzz_1e21_V_per_m2": 2.79, "asymmetry": 0.49}, "C3": {"Vzz_1e21_V_per_m2": 3.51, "asymmetry": 0.11}, "C4": {"Vzz_1e21_V_per_m2": -2.36, "asymmetry": 0.46}, "C5": {"Vzz_1e21_V_per_m2": -3.35, "asymmetry": 0.04}, "C6": {"Vzz_1e21_V_per_m2": -1.88, "asymmetry": 0.59}, "C7": {"Vzz_1e21_V_per_m2": 2.5, "asymmetry": 0.5}, "C8": {"Vzz_1e21_V_per_m2": 3.09, "asymmetry": 0.14}, "O": {"Vzz_1e21_V_per_m2": -16.7, "asymmetry": 0.02, "isotope": "17O", "quadrupole_coupling_size_MHz": 10.3, "highest_NQR_line_MHz": 3.1}, "N1": {"Vzz_1e21_V_per_m2": -4.65, "asymmetry": 0.76, "isotope": "14N", "quadrupole_coupling_size_MHz": 2.3, "highest_NQR_line_MHz": 2.16}, "N2": {"Vzz_1e21_V_per_m2": -3.0, "asymmetry": 0.18, "isotope": "14N", "quadrupole_coupling_size_MHz": 1.48, "highest_NQR_line_MHz": 1.18}, "H1": {"Vzz_1e21_V_per_m2": 2.8, "asymmetry": 0.06, "isotope": "2H", "quadrupole_coupling_size_MHz": 0.194, "highest_NQR_line_MHz": 0.148}, "H2": {"Vzz_1e21_V_per_m2": 2.78, "asymmetry": 0.07, "isotope": "2H", "quadrupole_coupling_size_MHz": 0.192, "highest_NQR_line_MHz": 0.148}, "H3": {"Vzz_1e21_V_per_m2": 2.83, "asymmetry": 0.04, "isotope": "2H", "quadrupole_coupling_size_MHz": 0.196, "highest_NQR_line_MHz": 0.149}, "H4": {"Vzz_1e21_V_per_m2": 2.85, "asymmetry": 0.07, "isotope": "2H", "quadrupole_coupling_size_MHz": 0.197, "highest_NQR_line_MHz": 0.151}, "Cl": {"Vzz_1e21_V_per_m2": 7.29, "asymmetry": 0.98, "isotope": "35Cl", "quadrupole_coupling_size_MHz": 14.4, "highest_NQR_line_MHz": 8.27}}}, "ground_state": {"method": "r²SCAN+rVV10", "program": "dft", "energy_above_hull_meV_per_atom": 234, "magnetic_order": "none"}, "notes_on_the_results": {"notes": ["By Löwdin's projections, Cu's d orbitals hold 9.74 electrons, and dxy + dx²−y² − (dxz + dyz)/2 − dz² is −0.11, with z along the axis of Vzz. These counts move charge from anions to cations, so they compare only between sites with like neighbours, and to about 0.03 electron. A positive imbalance makes Vzz more positive, but uneven p orbitals, which aren't counted, often outweigh it.", "Where the asymmetry is near 1, Vzz's sign and axis say little.", "The remaining notes are on the crystal's structure and ground state.", "Its volume ends 5% smaller than in the measured structure from which it began. The calculation leaves out thermal and zero-point expansion."]}, "run_times": {"this_property": ["r²SCAN+rVV10 single point with electric field gradients (34 atoms, 120 k-points): 21 s on 16 vCPUs (AMD EPYC).", "r²SCAN+rVV10 single point (34 atoms, 120 k-points): 28 s on 16 vCPUs (AMD EPYC).", "Together these used 13 vCPU-minutes."]}}